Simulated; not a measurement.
{"formula": "Ba6Ge2Br3Cl", "space_group": "C2/m", "property": "plasma frequency and Fermi velocity", "method": {"name": "r²SCAN+rVV10", "program": "The DFT code and BoltzTraP2 26.3.1", "known_error": "In our tests on 28 metals, its plasma frequencies missed the measured ones by 13% in the median and were mostly too high, most of all in the magnets Fe and FeSn, at 1.7 and 2.6 times the measured."}, "notes": ["BoltzTraP2 interpolated the bands from 7743 irreducible k-points. The sums over the Fermi surface are at 300 K, without spin–orbit coupling. The plasma frequency is Drude's, unscreened. All electrons are taken to have one mean free path λ, which isn't calculated. Correlations that make electrons heavier are left out."], "caution": "Some of these results are doubtful; see the notes after them.", "structure": {"cell": {"a": 20.831, "b": 4.789, "c": 9.431, "beta": 103.88}, "sites": [["Ba", "4i", 0.1686, 0, 0.596], ["Ba", "4i", 0.1735, 0, 0.0614], ["Ba", "4i", 0.4908, 0, 0.2556], ["Ge", "4i", 0.3403, 0, 0.1862], ["Br", "2a", 0, 0, 0], ["Br", "4i", 0.3396, 0, 0.6763], ["Cl", "2c", 0, 0, 0.5]], "relaxed_in": "r²SCAN+rVV10", "starting_structure": "a calculated one from the Alexandria database"}, "values": {"plasma_frequency_eV": 0.46, "rms_fermi_velocity_1e5_m_per_s": 1.51, "resistivity_times_mean_free_path_1e-16_ohm_m2": 410, "lowest_plasma_frequency_eV": 0.11, "highest_plasma_frequency_eV": 0.63, "resistivity_times_mean_free_path_along_best_axis_1e-16_ohm_m2": 211, "resistivity_times_mean_free_path_along_worst_axis_1e-16_ohm_m2": null}, "ground_state": {"method": "r²SCAN+rVV10", "program": "dft", "energy_above_hull_meV_per_atom": 49, "magnetic_order": "none"}, "notes_on_the_results": {"notes": ["The plasma frequency is 0.63 eV along b, 0.48 along c and 0.11 normal to the bc plane, with a root mean square of 0.46. On their own k-mesh, these sums have 0.14 states per eV and atom at the Fermi level.", "The resistivity times λ is 211 × 10⁻¹⁶ Ω m² along b, 433 at 3° from c and 3600 at 3° from the normal to the bc plane, with a harmonic mean of 410. A product of over 999 isn't given as a value, since it is only rough, and the k-mesh's noise can make it far too low.", "A plasma frequency under 0.2 eV may be mostly the k-mesh's noise.", "In this method it has few carriers, whose number rests on a slight overlap of the bands, so these figures are only rough.", "The remaining notes are on the crystal's structure and ground state.", "The ground state's bands, in r²SCAN+rVV10, touch or overlap only slightly, and that functional can close a real gap."]}, "run_times": {"this_property": ["r²SCAN+rVV10 single point with band energies, 13 runs (12 atoms, 120 k-points): from 19 s (bands at 144 k-points) to 3.9 min (bands at 2,620 k-points) on 16 vCPUs, summing to 15 min.", "BoltzTraP2, band interpolation and Boltzmann transport, 5 runs (12 atoms, 6 bands): from 2 s (58 irreducible k-points) to 31 s (2,620 irreducible k-points) on 4 vCPUs (AMD EPYC), summing to 45 s.", "BoltzTraP2, band interpolation and Boltzmann transport (12 atoms, 6 bands, 7,743 irreducible k-points): 3.0 min on 32 vCPUs (AMD EPYC).", "Together these used 5.5 vCPU-hours."]}}